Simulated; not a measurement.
{"formula": "La2AlGe3", "space_group": "Imm2", "property": "plasma frequency and Fermi velocity", "method": {"name": "r²SCAN", "program": "The DFT code and BoltzTraP2 26.3.1", "known_error": "In our tests on 28 metals, its plasma frequencies missed the measured ones by 13% in the median and were mostly too high, most of all in the magnets Fe and FeSn, at 1.7 and 2.6 times the measured."}, "notes": ["BoltzTraP2 interpolated the bands from 598 irreducible k-points. The sums over the Fermi surface are at 300 K, without spin–orbit coupling. The plasma frequency is Drude's, unscreened. All electrons are taken to have one mean free path λ, which isn't calculated. Correlations that make electrons heavier are left out."], "caution": "The crystal's structure or ground state is in some doubt; see the notes after the results.", "values": {"plasma_frequency_eV": 3.57, "rms_fermi_velocity_1e5_m_per_s": 5.51, "resistivity_times_mean_free_path_1e-16_ohm_m2": 22.6, "lowest_plasma_frequency_eV": 3.0, "highest_plasma_frequency_eV": 4.17, "resistivity_times_mean_free_path_along_best_axis_1e-16_ohm_m2": 17.1, "resistivity_times_mean_free_path_along_worst_axis_1e-16_ohm_m2": 29.2}, "structure": {"cell": {"a": 4.358, "b": 4.547, "c": 14.499}, "sites": [["La", "2a", 0, 0, 0], ["La", "2b", 0, 0.5, 0.2437], ["Al", "2a", 0, 0, 0.4138], ["Ge", "2a", 0, 0, 0.5822], ["Ge", "2b", 0, 0.5, 0.6616], ["Ge", "2b", 0, 0.5, 0.831]], "relaxed_in": "r²SCAN", "starting_structure": "a calculated one from the Materials Project"}, "ground_state": {"method": "r²SCAN", "program": "dft", "energy_above_hull_meV_per_atom": 23, "magnetic_order": "none"}, "notes_on_the_results": {"notes": ["The plasma frequency is 4.17 eV along b, 3.45 along c and 3.00 along a, with a root mean square of 3.57. On their own k-mesh, these sums have 0.38 states per eV and atom at the Fermi level.", "The resistivity times λ is 17.1 × 10⁻¹⁶ Ω m² along b, 25.0 along c and 29.2 along a, with a harmonic mean of 22.6.", "The remaining notes are on the crystal's structure and ground state.", "Another structure of this formula, one built by analogy in space group Pnma, lies 17 meV per atom below the crystal."]}, "run_times": {"this_property": ["r²SCAN single point with band energies (6 atoms, 336 k-points, bands at 93 k-points): 17 s on 4 vCPUs (AMD EPYC).", "r²SCAN single point with band energies, 4 runs (6 atoms, 336 k-points): from 13 s (bands at 278 k-points) to 19 s (bands at 598 k-points) on 16 vCPUs (AMD EPYC), summing to 60 s.", "BoltzTraP2, band interpolation and Boltzmann transport, 3 runs (6 atoms, 4 bands): from 4 s (93 irreducible k-points) to 6 s (598 irreducible k-points) on 4 vCPUs (Intel Xeon), summing to 15 s.", "Together these used 18 vCPU-minutes."]}}